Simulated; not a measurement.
{"what": "The passage of one O₂ molecule from the gas through graphene with a six-atom hole (one ring) whose 6 rim atoms are replaced by O.", "series": ["Gases through graphene with a six-atom hole (one ring) whose 6 rim atoms are replaced by O (the gas changes)", "O₂ through openings in graphene (the opening changes)"], "method": "Plane-wave PAW DFT in VASP 6.6.1, with Gaussian smearing of 0.05 eV, and a correction of the energy for the cell's dipole. Structures, and every value that names no other method, are from r²SCAN+rVV10 on a shifted 2×2 k-mesh, at its own lattice constant. Structures, paths and vibrations are on quicker settings (450 eV, coarser grids and softer datasets), and the values under energies are single points at 500 eV. At each minimum and top the next lower total moment was tried too. So was the next higher, if the free guest and the empty sheet have that much, if moments were opposed, or if the gap for turning a spin was under 1.2 eV. Where a low-lying state had two or more unpaired electrons on separate atoms, one start with those opposed was tried as well. The values of HSE06+D3(BJ), rev-vdW-DF2, RPBE+D3(0) are single points at those structures, from r²SCAN+rVV10's lowest spin state and any of another total within 0.4 eV, and not their own minima or saddles. D3 is added by the library dftd3, with no three-body term. Each value under energies includes the change that r²SCAN+rVV10 gave on a shifted 4×4 k-mesh. The periodic cell is neutral, with one guest, and the sheet free-standing, with no substrate or field. Spin is collinear, with no spin–orbit coupling. Energies are static, with no zero-point or thermal terms, except where they say so.", "search": "The learned potential PET-MAD-S 1.6 proposed the structures. It relaxed the gas from 36 random places and turns within the sheet, each at a fixed height and within 3.0 Å of the defect's middle, and from ten above it. From 1 of the lowest of those in which the gas and the sheet stayed whole, it pulled the gas out to both sides, which gave 1 whole way through. r²SCAN+rVV10 followed the lowest from end to end, by our own optimiser: each image was relaxed across the path, with a spring to its proposed place, and the saddles of any highest humps were then converged with no spring. A saddle's order was tested only in the gas's own vibrations. Minima were relaxed in r²SCAN+rVV10 with every atom free and the cell fixed. No way was tried on which the gas comes out in pieces or changes atoms with the sheet, and reactions weren't searched for, so a lower route or minimum may exist.", "lab_check": "This kind missed four of its five marks against measurements, in r²SCAN+rVV10, one of them only for want of two rates. The barriers out of bilayer silica's cage for Ar, Kr and Xe are 1% under, 11% over and 22% over those that we infer from release temperatures on Ru (Zhong et al., Adv. Funct. Mater. 29, 1806583), so their rise from Ar to Xe is 57% too steep. Ten wells on graphene are 19% deeper in all than values scaled from graphite's, and neon's twice as deep. Three wells' heights are within 4%. Of twelve measured limits on rates through perfect sheets, ten are met, and for two we have no rate. We found no measured barrier for a known vacancy, boundary or hole, so those are unchecked.", "known_errors": "The search can miss a lower path or minimum. Eight random cases were searched again, harder and from another seed: seven gave the same within 2 meV, and one a top 16% higher. In cells 1.8 times as large, three cases on graphene and h-BN had tops and wells within 7%. The other functionals are at the main one's lattice constant, so part of their spread is strain. In graphene and h-BN, RPBE gains about 0.8 eV for each Å by which the sheet's bonds lengthen in all, which can be most of a low barrier, and rev-vdW-DF2 a third of that. On the chalcogenides that turns the relaxations' noise into up to 0.01 eV, or all of helium's well. ", "definitions": "Energies count from the free, relaxed gas and the empty sheet, unless they say otherwise. The path runs from above the sheet to below it. A height is that of the gas's centre of mass over the sheet's middle plane, as that lies about the opening. A well is a minimum in which the gas is whole, and none of its atoms lies within 1.2 times their covalent radii's sum of one of the sheet's. A minimum that fails that test counts as bonded, but for a noble gas's. The energy that is simply called the well's is that of the lowest before the path's first hump, or where the faces are alike, of any deeper one after its last, whose mirror image would come first. One within the opening is any between the first and last humps, and can lie outside the sheet. The contacts are the shortest, and the tightest for the atoms' covalent radii, and needn't be whole shells. An element's widening is the mean move, away from the gas and within the sheet's plane, of its atom that is nearest to the gas and any up to 0.3 Å further. A tilt is the angle of the molecule's axis from the upward normal.", "empty_sheet": {"cell": "C60O6", "lattice_constant_A": 2.456, "faces_are_alike": true, "widest_straight_channel_radius_to_the_nuclei_A": 2.82, "buckling_A": 0.0, "cell_moment_muB": 0, "about": "It was relaxed from the lowest form that an earlier search, in our DFT code, had found from starts near the plain cut. One whose atoms have hopped to other sites could be lower.", "largest_move_as_the_opening_relaxed_A": 0.04}, "free_gas": {"bonds_A": ["O–O 1.223"], "moment_muB": {"r²SCAN+rVV10": 2.0, "HSE06+D3(BJ)": 2.0, "rev-vdW-DF2": 2.0, "RPBE+D3(0)": 2.0}}, "outcome": "In r²SCAN+rVV10 the top lies under the free gas, so it's a barrier only to a molecule that has settled in a well.", "energies": {"top_over_the_free_gas_eV": {"r²SCAN+rVV10": -0.063, "HSE06+D3(BJ)": 0.046, "rev-vdW-DF2": 0.02, "RPBE+D3(0)": 0.129}, "well_over_the_free_gas_eV": {"r²SCAN+rVV10": -0.136, "HSE06+D3(BJ)": -0.096}, "well_before_the_top_over_the_free_gas_eV": {"r²SCAN+rVV10": -0.126, "HSE06+D3(BJ)": -0.075, "rev-vdW-DF2": -0.131, "RPBE+D3(0)": -0.106}, "well_within_the_opening_over_the_free_gas_eV": {"r²SCAN+rVV10": -0.136, "HSE06+D3(BJ)": -0.095, "rev-vdW-DF2": -0.114, "RPBE+D3(0)": -0.09}, "top_over_the_well_eV": {"r²SCAN+rVV10": 0.073, "HSE06+D3(BJ)": 0.142, "RPBE+D3(0)": 0.221}, "top_over_the_well_within_the_opening_eV": {"r²SCAN+rVV10": 0.073, "HSE06+D3(BJ)": 0.141, "rev-vdW-DF2": 0.134, "RPBE+D3(0)": 0.219}}, "the_gas's_vibrations_per_cm": {"about": "Harmonic, with the sheet held still, and negative where imaginary. Those under about 100 are within the noise.", "free": [1645], "at_the_top": [107, 109, 162, 169, 1650], "along_the_path": -18}, "what_zero_point_energy_would_add_to_the_top_eV": 0.034, "well_before_the_top": {"height_A": 3.05, "from_the_axis_A": 5.06, "tilt_degrees": 83, "own_bonds_A": ["O–O 1.227"], "closest_contacts_A": ["O to C 3.17", "O to C 3.17", "O to C 3.22", "O to C 3.26", "O to C 3.33", "O to C 3.33"], "bader_charge_e": -0.04, "largest_move_of_a_sheet_atom_A": 0.01, "cell_moment_muB": {"r²SCAN+rVV10": 2.0, "HSE06+D3(BJ)": 2.0, "rev-vdW-DF2": 2.0, "RPBE+D3(0)": 2.0}}, "well_within_the_opening": {"height_A": 1.94, "from_the_axis_A": 0.43, "tilt_degrees": 52, "own_bonds_A": ["O–O 1.224"], "closest_contacts_A": ["O to O 3.07", "O to O 3.17", "O to O 3.18", "O to O 3.20", "O to O 3.21", "O to O 3.24"], "bader_charge_e": 0.0, "widening_A": {"O": 0.0}, "largest_move_of_a_sheet_atom_A": 0.02, "cell_moment_muB": {"r²SCAN+rVV10": 2.0, "HSE06+D3(BJ)": 2.0, "rev-vdW-DF2": 2.0, "RPBE+D3(0)": 2.0}}, "well_after_the_top": {"height_A": -1.96, "from_the_axis_A": 0.45, "tilt_degrees": 55, "own_bonds_A": ["O–O 1.224"], "closest_contacts_A": ["O to O 3.09", "O to O 3.12", "O to O 3.20", "O to O 3.21", "O to O 3.24", "O to O 3.26"], "bader_charge_e": -0.01, "largest_move_of_a_sheet_atom_A": 0.02, "cell_moment_muB": {"r²SCAN+rVV10": 2.0, "HSE06+D3(BJ)": 2.0, "rev-vdW-DF2": 2.0, "RPBE+D3(0)": 2.0}}, "top_of_the_path": {"height_A": 0.39, "from_the_axis_A": 0.0, "tilt_degrees": 0, "own_bonds_A": ["O–O 1.221"], "closest_contacts_A": ["O to O 2.84", "O to O 2.84", "O to O 2.84", "O to O 2.84", "O to O 2.84", "O to O 2.84"], "bader_charge_e": -0.01, "widening_A": {"O": 0.01}, "largest_move_of_a_sheet_atom_A": 0.01, "cell_moment_muB": {"r²SCAN+rVV10": 2.0, "HSE06+D3(BJ)": 2.0, "rev-vdW-DF2": 2.0, "RPBE+D3(0)": 2.0}, "energy_of_deforming_the_sheet_alone_eV": 0.0}, "path": {"about": "In r²SCAN+rVV10 on the quicker settings and the coarser mesh, with the smearing's entropy. Here energies count from the first image, in which the gas is already near the sheet, at about -0.08 eV from the free gas. The images include the saddles that were climbed. The others are only roughly relaxed, on springs, and can lie a few per cent over those. Of two humps that mirror each other only one was climbed.", "images_height_A": [3.37, 3.33, 3.14, 3.12, 3.02, 2.85, 2.59, 2.39, 1.86, 1.32, 0.77, 0.39, -0.31, -0.87, -1.4, -1.91, -2.44, -2.86, -2.59, -2.82, -2.99, -3.08, -3.36], "images_eV": [0.0, 0.0, 0.01, 0.01, 0.01, 0.01, -0.01, -0.02, -0.03, -0.01, 0.02, 0.02, 0.02, 0.02, -0.01, -0.03, -0.02, 0.0, -0.01, 0.0, 0.01, 0.01, 0.0], "images_tilt_degrees": [25, 28, 12, 1, 18, 6, 3, 1, 3, 0, 1, 0, 0, 3, 2, 7, 1, 0, 6, 13, 18, 12, 4], "images_cell_moment_muB": [2.0, 2.0, 2.0, 2.0, 2.0, 2.0, 2.0, 2.0, 2.0, 2.0, 2.0, 2.0, 2.0, 2.0, 2.0, 2.0, 2.0, 2.0, 2.0, 2.0, 2.0, 2.0, 2.0], "saddles": [{"height_A": 3.33, "eV": 0.0}, {"height_A": 0.39, "eV": 0.02}, {"height_A": -0.31, "eV": 0.02}]}, "structures": {"about": "Cartesian positions in Å, from r²SCAN+rVV10, of the guest and then of 24 of the sheet's atoms about its way.", "cell": [[14.737, 0.0, 0.0], [-7.368, 12.762, 0.0], [0.0, 0.0, 14.0]], "empty": ["C -1.21 3.51 0.00", "O 0.00 2.82 0.00", "C -1.23 4.94 0.00", "C 2.43 -2.81 0.00", "O 2.45 -1.41 0.00", "O 2.45 1.41 0.00", "C 3.65 0.70 0.00", "C 1.21 3.51 0.00", "C 2.43 2.81 0.00", "C 1.23 4.94 0.00", "C 3.65 -0.70 0.00", "C 4.89 -1.40 0.00", "C 4.89 1.40 0.00", "C 3.66 3.53 0.00", "C -3.65 0.70 0.00", "C -2.43 -2.81 0.00", "C -1.21 -3.51 0.00", "C -3.65 -0.70 0.00", "O -2.45 -1.41 0.00", "O -2.45 1.41 0.00", "C -3.66 3.53 0.00", "C -2.43 2.81 0.00", "O 0.00 -2.82 0.00", "C 1.21 -3.51 0.00"], "well_before_the_top": ["O -2.22 -3.86 2.98", "O -2.90 -4.87 3.12", "C -1.21 3.51 0.00", "O 0.00 2.82 0.00", "C -1.23 4.94 0.00", "C 2.43 -2.81 0.00", "O 2.45 -1.41 0.00", "O 2.45 1.41 0.00", "C 3.65 0.70 0.00", "C 1.21 3.51 0.00", "C 2.43 2.81 0.00", "C 1.23 4.94 0.00", "C 3.65 -0.70 0.00", "C 4.89 -1.40 0.00", "C 4.89 1.40 0.00", "C 3.66 3.53 0.00", "C -3.65 0.70 0.00", "C -2.43 -2.81 -0.01", "C -1.21 -3.51 -0.01", "C -3.65 -0.70 0.00", "O -2.45 -1.41 0.00", "O -2.45 1.41 0.00", "C -3.66 3.53 0.00", "C -2.43 2.81 0.00", "O 0.00 -2.83 0.00", "C 1.21 -3.51 0.00"], "well_within_the_opening": ["O 0.04 0.04 1.56", "O -0.56 -0.72 2.31", "C -1.21 3.51 0.00", "O 0.00 2.82 0.00", "C -1.23 4.94 0.00", "C 2.43 -2.81 0.00", "O 2.45 -1.41 0.00", "O 2.45 1.41 0.00", "C 3.65 0.70 0.00", "C 1.21 3.51 0.00", "C 2.43 2.81 0.00", "C 1.23 4.94 0.00", "C 3.65 -0.70 0.00", "C 4.89 -1.40 0.00", "C 4.89 1.40 0.00", "C 3.66 3.53 0.00", "C -3.65 0.70 0.00", "C -2.43 -2.81 -0.01", "C -1.21 -3.51 0.00", "C -3.65 -0.70 -0.01", "O -2.45 -1.41 -0.02", "O -2.45 1.41 0.00", "C -3.66 3.53 0.00", "C -2.43 2.81 0.00", "O 0.00 -2.82 -0.01", "C 1.21 -3.51 0.00"], "well_after_the_top": ["O -0.51 0.80 -2.31", "O 0.01 -0.06 -1.61", "C -1.21 3.51 0.00", "O 0.00 2.82 0.01", "C -1.23 4.94 0.00", "C 2.43 -2.81 0.00", "O 2.45 -1.41 0.00", "O 2.45 1.41 0.00", "C 3.65 0.70 0.00", "C 1.21 3.51 0.00", "C 2.43 2.81 0.00", "C 1.23 4.94 0.00", "C 3.65 -0.70 0.00", "C 4.89 -1.40 0.00", "C 4.89 1.40 0.00", "C 3.66 3.53 0.00", "C -3.65 0.70 0.01", "C -2.43 -2.80 0.00", "C -1.21 -3.51 0.00", "C -3.65 -0.70 0.00", "O -2.45 -1.41 0.00", "O -2.45 1.41 0.02", "C -3.66 3.53 0.00", "C -2.43 2.81 0.01", "O 0.00 -2.82 0.00", "C 1.21 -3.51 0.00"], "top_of_the_path": ["O 0.00 0.00 -0.22", "O 0.00 0.00 1.00", "C -1.21 3.51 0.00", "O 0.00 2.83 0.00", "C -1.23 4.94 0.00", "C 2.43 -2.81 0.00", "O 2.45 -1.42 0.00", "O 2.45 1.42 0.00", "C 3.65 0.70 0.00", "C 1.21 3.51 0.00", "C 2.43 2.81 0.00", "C 1.23 4.94 0.00", "C 3.65 -0.70 0.00", "C 4.89 -1.40 0.00", "C 4.89 1.40 0.00", "C 3.66 3.53 0.00", "C -3.65 0.70 0.00", "C -2.43 -2.81 0.00", "C -1.21 -3.51 0.00", "C -3.65 -0.70 0.00", "O -2.45 -1.42 0.00", "O -2.45 1.42 0.00", "C -3.66 3.53 0.00", "C -2.43 2.81 0.00", "O 0.00 -2.83 0.00", "C 1.21 -3.51 0.00"]}, "run_times": ["r²SCAN+rVV10 relaxations of the perfect sheet's unit in VASP, at eight lattice constants (2 atoms): 292 s on 8 vCPUs (AMD EPYC).", "r²SCAN+rVV10 relaxation in VASP, with any trials of other spin states, 6 runs (66 to 68 atoms): 544 to 9,636 s each on 16 vCPUs (AMD EPYC, Intel Xeon).", "r²SCAN+rVV10 relaxation in VASP, with any trials of other spin states (2 atoms): 500 s on 8 vCPUs (AMD EPYC).", "a search for resting places and paths, by the learned potential PET-MAD-S 1.6 (68 atoms): 363 s on 8 vCPUs (AMD EPYC).", "r²SCAN+rVV10 relaxation of one image across its path, in VASP, 23 runs (68 atoms): 480 to 2,025 s each on 16 vCPUs (AMD EPYC, Intel Xeon).", "r²SCAN+rVV10 search for a saddle in VASP, with the guest's vibrations and any trials of other spin states there, 3 runs (68 atoms): 3,976 to 6,085 s each on 16 vCPUs (AMD EPYC, Intel Xeon).", "single points in VASP, with any trials of other spin states, by r²SCAN+rVV10, rev-vdW-DF2, RPBE+D3(0), 5 runs (66 to 68 atoms): 2,959 to 8,551 s each on 16 vCPUs (AMD EPYC).", "single points in VASP, with any trials of other spin states, by r²SCAN+rVV10, HSE06+D3(BJ), 5 runs (66 to 68 atoms): 1,606 to 4,313 s each on 32 vCPUs (AMD EPYC, Intel Xeon).", "single points in VASP, with any trials of other spin states, by r²SCAN+rVV10 (66 atoms): 455 s on 16 vCPUs (AMD EPYC).", "the guest's vibrations by finite differences, in r²SCAN+rVV10, in VASP (2 atoms): 1,235 s on 8 vCPUs (AMD EPYC).", "single points in VASP, with any trials of other spin states, by r²SCAN+rVV10, rev-vdW-DF2, RPBE+D3(0) (2 atoms): 596 s on 8 vCPUs (AMD EPYC).", "single points in VASP, with any trials of other spin states, by r²SCAN+rVV10, HSE06+D3(BJ) (2 atoms): 380 s on 8 vCPUs (AMD EPYC).", "single points in VASP, with any trials of other spin states, by r²SCAN+rVV10 (2 atoms): 155 s on 8 vCPUs (AMD EPYC)."]}